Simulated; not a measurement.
{"material": "amorphous SiO₂/largely crystalline HfO₂ with an oxide layer of Gd, at 3.6×10¹⁴ cations/cm²", "family": "thinner and thicker dipole layers between amorphous silica and largely crystalline hafnia", "design": {"dopant": "Gd", "codopant": null, "share": 50, "cations": 4}, "added_cations_1e14_per_cm2": {"Gd": 3.63}, "method": "Learned potentials made this structure. NEP89 quenched the two films, and PET-MAD relaxed them, and then, with every mass set to 25 u, melted the middle of the stack at 5000 K, held it at 3200 K for 4.5 ps, cooled it to 1400 K in 9 ps and then to 100 K, and relaxed it. r²SCAN in VASP at 420 eV (PAW, Γ point, dipole correction) then relaxed it for up to 12 steps, towards 0.12 eV/Å. Atoms tagged 0 stayed where the potentials put them, and those tagged 2 moved as one body. A threshold shift is the vacuum step of a blank, which is the same stack with a layer of HfO₂, less this stack's. The learned potential is poor for open 4f shells, so it melted Y in place of Gd, and only the DFT relaxation tells the two apart. There Gd is trivalent, with its 4f electrons held in the core, so their levels are left out of the gap. Our DFT code has no PAW file of Eu, Gd or Yb with 4f in the core, so VASP calculated these cells. The undoped ones are our DFT code's. The blank's layer has as many cations as this one. What HSE06 adds to the blank is taken from a blank with eight. No cell was tested for whether bonds still join the silica to the hafnia.", "check_against_measurements": "At this dose the method failed its check. With La, Al and Y, mean shifts from the blank were 0.165 V off, where predicting no shift gives 0.166, though the three came out in the measured order. From the stack with no layer, which wasn't the check's zero, they were 0.05 V off. The measured values were interpolated or scaled from other doses, and the other elements and quantities are unchecked at this one. Measured with Gd alone, in other stacks: about −0.35 V from a cap of unknown dose, though +0.11 V without the gate's silicon overlayer (Caraveo-Frescas et al., Applied Physics Letters, 2012).", "limits": "There is no silicon channel, gate metal or fixed charge, and the layer was put at the interface by hand. The potentials have no explicit long-range electrostatics. PET-MAD's energies favour large dipoles more than r²SCAN's do, so it probably exaggerates differences between layers. The slab's free faces can set its gap. The melt's height is fixed by an assumed volume for each oxide, which the added thickness mostly repeats.", "note": "This is one small glass. Its step scatters from glass to glass by 0.6 to 1.2 V, depending on the layer, so only the mean of many is a prediction. A state's shares are of its weight inside VASP's PAW spheres, and another division would give other shares.", "zero_of_the_shifts": "The blank only adds HfO₂ to HfO₂, which should shift nothing, yet its vacuum step lies 0.21 ± 0.05 V from that of the stack with no layer, for an unknown cause. So the zero of these shifts is unsure by about that much, and those from the blank were mostly more negative than the measured ones.", "threshold_shift_of_all_cells_V": {"mean": -0.266, "standard_error": 0.08, "cells": 127, "mean_from_the_stack_with_no_layer": -0.051}, "r2SCAN": {"vacuum_step_hafnia_less_silica_eV": -1.677, "slab_gap_eV": 3.413, "highest_filled_state_shares": {"Si": 0.0, "O": 0.95, "Hf": 0.0, "Gd": 0.04}, "lowest_empty_state_shares": {"Si": 0.0, "O": 0.14, "Hf": 0.86, "Gd": 0.0}, "threshold_shift_V": -0.281, "largest_force_left_eV_per_angstrom": 0.104, "dopants": {"Gd": {"effective_coordination_number": 5.15, "oxygen_bond_angstrom": 2.281, "share_of_its_oxygens_on_Si": 0.63, "share_of_its_oxygens_on_Hf": 0.53}}, "Si_O_Si_bridges": 41, "oxygens_on_one_Si": 14, "O_O_bonds": 0}, "structure_from_the_learned_potentials": {"cell_angstrom": [10.5, 10.5, 28.0], "elements": "Si Si Si O Si O Si O O O O Si Si Si Si O O Si O Si Si O O Si O Si O O Si O O Si O Si O Si Si O Si Si Si O O O O O O O O Si O O O O Si O O O O O O O O O O O O O O O O O O Hf Hf O O O O O O O O O Hf O O O O O O O O Hf O O O Hf O Hf O O Hf O Hf Hf Hf O O O Hf O O Hf Hf O O Hf O O Hf Hf O O O Hf Hf O O Hf Hf O Hf O O O O Hf Hf O O Hf O O Gd O O Gd Gd Gd O O O O", "tags": "1011110001110111010111011010011010000100011100000101010010010000010101112111121121112221222121112212112211222222221122221121211112112121121212211111111111", "positions_angstrom": [[3.492, 8.091, 12.498], [4.583, 10.281, 6.262], [4.598, 6.036, 10.635], [10.443, 0.462, 12.21], [1.046, 1.25, 13.076], [8.294, 4.196, 10.232], [7.96, 3.932, 8.648], [3.571, 0.845, 5.504], [2.392, 4.998, 7.766], [1.057, 2.848, 12.794], [5.779, 6.837, 9.816], [7.234, 4.965, 16.77], [2.43, 1.911, 6.021], [3.711, 0.47, 11.544], [4.503, 3.01, 10.628], [3.09, 0.638, 10.034], [4.439, 0.126, 7.865], [2.48, 3.65, 12.684], [9.932, 1.533, 7.52], [8.591, 5.442, 11.306], [9.492, 10.23, 11.031], [4.588, 6.931, 12.004], [4.771, 2.489, 9.043], [4.044, 8.985, 15.313], [5.134, 4.496, 10.804], [3.667, 1.329, 8.667], [3.232, 6.213, 9.813], [2.744, 3.464, 5.593], [8.448, 7.494, 6.819], [9.924, 5.34, 12.173], [2.569, 0.711, 12.701], [3.612, 7.319, 6.549], [3.482, 3.159, 13.92], [7.721, 10.218, 6.08], [0.664, 5.128, 5.9], [2.115, 6.365, 8.598], [6.062, 6.389, 8.288], [2.98, 3.302, 11.161], [2.249, 4.91, 6.141], [8.604, 1.15, 8.374], [9.87, 1.815, 5.917], [2.005, 7.902, 12.07], [10.349, 9.035, 10.266], [8.793, 6.877, 10.419], [9.361, 3.34, 5.579], [0.924, 1.578, 5.452], [7.606, 2.42, 8.189], [9.434, 7.773, 8.097], [8.337, 8.736, 5.778], [9.981, 7.603, 9.586], [4.711, 6.505, 7.427], [4.87, 1.661, 11.554], [7.852, 10.403, 7.693], [8.186, 9.593, 11.647], [9.651, 4.77, 6.323], [9.295, 4.494, 7.895], [0.752, 6.604, 9.407], [6.132, 10.405, 5.735], [3.072, 6.178, 5.493], [7.322, 5.866, 12.189], [4.128, 8.732, 5.963], [7.008, 7.414, 7.513], [8.808, 6.131, 5.988], [6.715, 4.896, 8.277], [2.352, 7.602, 7.559], [0.488, 8.319, 14.668], [8.712, 0.802, 5.337], [4.251, 9.452, 11.86], [2.51, 1.845, 7.648], [9.091, 0.85, 9.886], [9.886, 3.202, 16.918], [2.468, 5.219, 13.038], [8.609, 1.637, 22.59], [2.381, 6.919, 18.733], [8.748, 10.492, 18.466], [5.18, 8.252, 16.246], [4.354, 8.367, 18.949], [8.579, 3.388, 20.635], [1.219, 5.659, 15.32], [8.73, 5.57, 16.506], [0.924, 8.623, 22.663], [4.686, 0.28, 17.041], [7.198, 8.42, 14.183], [1.802, 4.917, 18.634], [4.733, 5.125, 21.119], [8.612, 8.63, 22.599], [8.576, 10.376, 20.643], [0.457, 6.913, 17.67], [5.853, 3.379, 20.823], [3.363, 1.63, 22.601], [8.582, 6.887, 20.634], [4.563, 1.769, 19.055], [0.609, 6.882, 20.834], [3.28, 3.433, 18.378], [2.005, 3.498, 16.573], [9.665, 5.047, 18.967], [3.364, 8.62, 22.59], [7.323, 6.878, 22.216], [1.138, 1.206, 14.771], [9.989, 5.134, 21.121], [6.994, 7.937, 18.005], [1.81, 8.853, 18.475], [7.317, 3.383, 22.216], [3.33, 6.859, 20.641], [8.777, 6.95, 18.327], [3.325, 10.18, 18.406], [9.989, 8.628, 21.132], [3.323, 10.382, 20.645], [3.324, 3.37, 20.636], [3.362, 5.116, 22.596], [9.99, 1.631, 21.128], [0.922, 1.631, 22.658], [0.92, 5.131, 22.653], [7.32, 10.38, 22.224], [7.17, 8.851, 16.016], [10.264, 0.004, 17.004], [0.601, 3.381, 20.837], [2.074, 10.377, 22.233], [6.174, 8.626, 22.647], [0.602, 10.378, 20.85], [8.616, 3.276, 18.584], [5.332, 6.758, 17.856], [6.168, 5.13, 22.645], [3.635, 7.881, 14.15], [8.61, 5.138, 22.586], [0.468, 4.962, 16.985], [5.953, 1.702, 17.536], [7.403, 0.2, 16.876], [5.906, 5.613, 16.134], [2.072, 6.873, 22.226], [0.562, 8.658, 16.495], [3.37, 6.549, 17.054], [4.732, 1.63, 21.125], [9.539, 8.72, 19.093], [6.17, 1.636, 22.648], [9.899, 1.662, 18.945], [8.999, 8.279, 16.638], [4.74, 8.624, 21.123], [0.688, 1.739, 16.723], [5.848, 10.38, 20.839], [7.11, 5.428, 18.378], [2.073, 3.377, 22.224], [5.855, 6.875, 20.825], [4.459, 5.13, 18.96], [3.328, 5.117, 15.178], [7.385, 1.644, 18.947], [2.714, 9.495, 16.183], [0.712, 6.628, 13.291], [6.935, 7.953, 12.139], [3.533, 1.393, 15.223], [2.213, 1.401, 17.974], [4.66, 10.254, 14.527], [7.255, 3.33, 16.921], [4.512, 3.009, 16.746]]}, "structure_after_r2SCAN": {"cell_angstrom": [10.5, 10.5, 28.0], "elements": "Si Si Si O Si O Si O O O O Si Si Si Si O O Si O Si Si O O Si O Si O O Si O O Si O Si O Si Si O Si Si Si O O O O O O O O Si O O O O Si O O O O O O O O O O O O O O O O O O Hf Hf O O O O O O O O O Hf O O O O O O O O Hf O O O Hf O Hf O O Hf O Hf Hf Hf O O O Hf O O Hf Hf O O Hf O O Hf Hf O O O Hf Hf O O Hf Hf O Hf O O O O Hf Hf O O Hf O O Gd O O Gd Gd Gd O O O O", "tags": "1011110001110111010111011010011010000100011100000101010010010000010101112111121121112221222121112212112211222222221122221121211112112121121212211111111111", "positions_angstrom": [[3.4, 8.074, 12.354], [4.583, 10.281, 6.262], [4.572, 5.987, 10.625], [10.334, 0.4, 12.159], [0.933, 1.231, 12.95], [8.264, 4.138, 10.231], [7.96, 3.932, 8.648], [3.571, 0.845, 5.504], [2.392, 4.998, 7.766], [0.949, 2.812, 12.597], [5.76, 6.809, 9.822], [6.942, 4.932, 16.493], [2.43, 1.911, 6.021], [3.661, 0.444, 11.511], [4.471, 2.986, 10.612], [3.062, 0.618, 10.003], [4.439, 0.126, 7.865], [2.352, 3.642, 12.496], [9.932, 1.533, 7.52], [8.543, 5.373, 11.3], [9.417, 10.194, 10.976], [4.517, 6.898, 11.977], [4.771, 2.489, 9.043], [3.798, 8.932, 15.151], [5.105, 4.462, 10.835], [3.667, 1.329, 8.667], [3.23, 6.184, 9.794], [2.744, 3.464, 5.593], [8.448, 7.494, 6.819], [9.866, 5.23, 12.164], [2.472, 0.681, 12.627], [3.612, 7.319, 6.549], [3.339, 3.147, 13.732], [7.721, 10.218, 6.08], [0.664, 5.128, 5.9], [2.115, 6.365, 8.598], [6.062, 6.389, 8.288], [2.908, 3.274, 11.002], [2.249, 4.91, 6.141], [8.604, 1.15, 8.374], [9.87, 1.815, 5.917], [1.949, 7.928, 11.811], [10.293, 8.999, 10.251], [8.782, 6.814, 10.413], [9.361, 3.34, 5.579], [0.924, 1.578, 5.452], [7.606, 2.42, 8.189], [9.434, 7.773, 8.097], [8.337, 8.736, 5.778], [9.962, 7.561, 9.579], [4.711, 6.505, 7.427], [4.803, 1.649, 11.564], [7.852, 10.403, 7.693], [8.081, 9.579, 11.535], [9.651, 4.77, 6.323], [9.295, 4.494, 7.895], [0.745, 6.582, 9.405], [6.132, 10.405, 5.735], [3.072, 6.178, 5.493], [7.259, 5.803, 12.149], [4.128, 8.732, 5.963], [7.008, 7.414, 7.513], [8.808, 6.131, 5.988], [6.715, 4.896, 8.277], [2.352, 7.602, 7.559], [0.268, 8.36, 14.468], [8.712, 0.802, 5.337], [4.21, 9.422, 11.781], [2.51, 1.845, 7.648], [9.083, 0.855, 9.873], [9.624, 3.171, 16.652], [2.374, 5.216, 12.823], [8.291, 1.579, 22.303], [2.049, 6.851, 18.482], [8.482, 10.442, 18.191], [4.923, 8.167, 16.059], [4.094, 8.336, 18.713], [8.261, 3.33, 20.348], [1.066, 5.637, 15.107], [8.444, 5.541, 16.246], [0.607, 8.565, 22.376], [4.474, 0.195, 16.86], [6.944, 8.392, 14.008], [1.513, 4.863, 18.362], [4.416, 5.067, 20.832], [8.295, 8.572, 22.312], [8.258, 10.318, 20.356], [0.16, 6.853, 17.4], [5.536, 3.321, 20.536], [3.046, 1.572, 22.314], [8.264, 6.829, 20.347], [4.301, 1.745, 18.801], [0.291, 6.824, 20.547], [3.007, 3.377, 18.124], [1.739, 3.427, 16.357], [9.376, 4.997, 18.701], [3.047, 8.562, 22.303], [7.005, 6.82, 21.929], [0.948, 1.195, 14.621], [9.671, 5.076, 20.834], [6.728, 7.906, 17.786], [1.528, 8.789, 18.224], [7.0, 3.325, 21.929], [3.012, 6.801, 20.354], [8.499, 6.904, 18.058], [3.046, 10.107, 18.148], [9.671, 8.57, 20.845], [3.006, 10.324, 20.358], [3.007, 3.312, 20.349], [3.045, 5.058, 22.309], [9.672, 1.573, 20.841], [0.604, 1.573, 22.371], [0.602, 5.073, 22.366], [7.003, 10.322, 21.937], [6.867, 8.846, 15.816], [10.004, -0.018, 16.766], [0.284, 3.323, 20.55], [1.756, 10.319, 21.946], [5.856, 8.568, 22.36], [0.285, 10.32, 20.563], [8.348, 3.243, 18.293], [5.065, 6.729, 17.672], [5.85, 5.072, 22.358], [3.357, 7.821, 14.006], [8.292, 5.08, 22.299], [0.219, 4.916, 16.694], [5.699, 1.661, 17.313], [7.157, 0.19, 16.627], [5.593, 5.575, 15.886], [1.755, 6.815, 21.939], [0.259, 8.644, 16.296], [3.114, 6.53, 16.868], [4.415, 1.572, 20.838], [9.281, 8.669, 18.82], [5.853, 1.578, 22.362], [9.628, 1.625, 18.668], [8.708, 8.276, 16.409], [4.423, 8.566, 20.836], [0.432, 1.714, 16.546], [5.53, 10.322, 20.552], [6.825, 5.399, 18.104], [1.755, 3.319, 21.937], [5.537, 6.817, 20.538], [4.186, 5.059, 18.702], [3.246, 5.119, 14.972], [7.134, 1.612, 18.688], [2.474, 9.452, 16.01], [0.642, 6.678, 13.103], [6.824, 7.911, 11.958], [3.303, 1.366, 15.046], [1.975, 1.344, 17.752], [4.456, 10.178, 14.369], [6.979, 3.299, 16.665], [4.262, 2.964, 16.525]]}, "run_times": ["melt and quench of 2 cells with the learned potential PET-MAD, 64 runs (154 atoms): 1,945 to 4,539 s each on 4 vCPUs (AMD EPYC, Intel Xeon).", "r²SCAN relaxation in VASP, 128 runs (154 atoms): 628 to 22,147 s each on 16 vCPUs (AMD EPYC, Intel Xeon).", "HSE06 single point in VASP, 4 runs (154 atoms): 990 to 1,889 s each on 16 vCPUs (AMD EPYC)."]}